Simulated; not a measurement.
{"material": "amorphous SiO₂/largely crystalline HfO₂ with an oxide layer of 75% Li and 25% Th", "family": "dipole layers between amorphous silica and largely crystalline hafnia", "design": {"dopant": "Th", "codopant": "Li", "share": 75}, "added_cations_1e14_per_cm2": {"Li": 5.44, "Th": 1.81}, "method": "Learned potentials made this structure. NEP89 quenched the two films, and PET-MAD relaxed them, and then, with every mass set to 25 u, melted the middle of the stack at 5000 K, held it at 3200 K for 4.5 ps, cooled it to 1400 K in 9 ps and then to 100 K, and relaxed it. r²SCAN at 500 eV (PAW, Γ point, dipole correction) then relaxed it for up to 12 steps, towards 0.12 eV/Å. Atoms tagged 0 stayed where the potentials put them, and those tagged 2 moved as one body. The undoped stacks' and crystalline oxides' values were calculated beforehand in the DFT code, with the same PAW files. A threshold shift is the vacuum step of a blank, which is the same stack with a layer of HfO₂, less this stack's.", "check_against_measurements": "This method missed its check: for six elements, differences between mean shifts were 0.32 V off, where 0.25 was allowed and predicting no change gives 0.44. That supports a large change's direction, and not its size. The other quantities are unchecked. No measured shift was compared for Li. No measured shift was compared for Th.", "limits": "There is no silicon channel, gate metal or fixed charge, and the layer was put at the interface by hand. The potentials have no explicit long-range electrostatics. PET-MAD's energies favour large dipoles more than r²SCAN's do, so it probably exaggerates differences between layers. The slab's free faces can set its gap. The melt's height is fixed by an assumed volume for each oxide, which the added thickness mostly repeats.", "note": "This is one small glass. Its step scatters from glass to glass by 0.6 to 1.2 V, depending on the layer, so only the mean of many is a prediction. A state's shares are as the DFT code divides it among the atoms, and another division would give other shares.", "zero_of_the_shifts": "The blank only adds HfO₂ to HfO₂, which should shift nothing, yet its vacuum step lies 0.26 ± 0.05 V from that of the stack with no layer, for an unknown cause. So the zero of these shifts is unsure by about that much, and those from the blank were mostly more negative than the measured ones.", "threshold_shift_of_all_cells_V": {"mean": -0.895, "standard_error": 0.072, "cells": 128, "mean_from_the_stack_with_no_layer": -0.631}, "r2SCAN": {"vacuum_step_hafnia_less_silica_eV": -0.361, "slab_gap_eV": 4.007, "highest_filled_state_shares": {"O": 0.92, "Si": 0.03, "Hf": 0.02, "Th": 0.0, "Li": 0.03}, "lowest_empty_state_shares": {"O": 0.4, "Si": 0.0, "Hf": 0.59, "Th": 0.0, "Li": 0.0}, "threshold_shift_V": -0.929, "largest_force_left_eV_per_angstrom": 0.117, "dopants": {"Li": {"effective_coordination_number": 2.44, "oxygen_bond_angstrom": 1.918, "share_of_its_oxygens_on_Si": 0.64, "share_of_its_oxygens_on_Hf": 0.43}, "Th": {"effective_coordination_number": 5.99, "oxygen_bond_angstrom": 2.369, "share_of_its_oxygens_on_Si": 0.42, "share_of_its_oxygens_on_Hf": 0.67}}, "Si_O_Si_bridges": 41, "oxygens_on_one_Si": 14, "O_O_bonds": 0}, "structure_from_the_learned_potentials": {"cell_angstrom": [10.5, 10.5, 28.0], "elements": "O O O Si O Si Si Si Si O O O Si O O Si O O Si O Si O O Si O Si O Si O Si O O O O O Si O O Si O Si O O O O O O Si O O O O O O O Si O Si Si Si Si O Si O O O O O Si O O O O Hf O Hf Hf O O O O O O O O O Hf Hf O O O Hf O Hf O O O O Hf O Hf O O O Hf O Hf Hf O O O O Hf Hf Hf O Hf Hf O Hf O O O Hf Hf Hf O O O Hf O Hf O O O O O O O O Hf O O O Th O Li Th O Li Li O Li O O Li O Li O", "tags": "101001111001011111000011000010001111110101010010000100011110101101010100221221221222211121211122222122112111212212211112111122121221112121111222111111111111111", "positions_angstrom": [[5.153, 1.521, 12.674], [8.64, 5.703, 7.647], [2.075, 9.753, 9.25], [5.654, 4.928, 6.837], [6.681, 10.021, 8.947], [5.34, 0.299, 8.725], [1.214, 2.99, 13.978], [4.094, 5.034, 11.373], [1.604, 4.819, 9.399], [6.353, 4.644, 8.284], [8.553, 8.902, 7.529], [1.186, 2.427, 12.427], [1.719, 0.686, 8.628], [8.37, 0.521, 12.686], [9.713, 6.28, 11.308], [9.268, 10.205, 11.633], [4.834, 0.84, 10.17], [0.339, 0.022, 11.758], [2.967, 1.622, 6.059], [2.766, 3.223, 5.748], [8.082, 9.222, 9.026], [2.188, 3.916, 8.117], [7.93, 7.836, 9.938], [1.46, 1.169, 11.502], [8.873, 7.211, 5.5], [7.969, 4.474, 8.494], [9.904, 9.843, 5.488], [2.728, 4.519, 6.702], [0.437, 4.158, 10.315], [0.227, 0.651, 6.029], [0.451, 7.987, 6.869], [4.494, 1.259, 5.566], [9.012, 3.844, 12.331], [8.981, 10.177, 10.011], [8.309, 4.489, 10.04], [3.309, 8.772, 8.909], [1.442, 1.614, 9.915], [7.348, 6.583, 12.406], [8.563, 2.838, 6.106], [4.779, 9.326, 12.216], [8.208, 5.837, 6.076], [3.933, 8.128, 10.209], [2.876, 1.287, 7.653], [4.97, 1.674, 15.412], [8.455, 3.114, 7.72], [5.592, 3.574, 5.972], [4.1, 4.808, 15.098], [9.53, 8.482, 6.315], [0.432, 0.506, 7.645], [6.58, 5.996, 6.029], [1.726, 0.815, 5.367], [5.356, 4.357, 10.72], [4.114, 5.325, 6.963], [0.811, 6.047, 8.656], [7.326, 1.817, 5.691], [8.402, 7.293, 11.428], [4.523, 6.496, 12.119], [4.472, 0.396, 11.786], [3.819, 7.986, 11.838], [1.43, 6.865, 7.404], [8.111, 1.052, 17.557], [1.761, 5.754, 6.253], [9.6, 4.642, 11.087], [2.866, 0.489, 11.84], [8.563, 4.352, 5.42], [2.851, 5.292, 10.298], [5.712, 1.647, 7.804], [4.376, 9.677, 8.072], [5.797, 2.002, 6.234], [9.099, 8.617, 12.159], [2.737, 7.598, 8.034], [9.898, 2.016, 5.725], [8.278, 3.123, 20.82], [9.752, 10.122, 22.204], [1.754, 6.798, 16.908], [9.754, 3.122, 22.204], [1.914, 8.372, 21.101], [7.457, 10.078, 17.128], [0.548, 4.87, 22.572], [3.028, 6.622, 20.817], [1.968, 10.129, 16.9], [5.748, 6.624, 20.623], [8.606, 1.373, 22.633], [3.355, 4.872, 22.631], [8.276, 6.625, 20.821], [8.283, 4.735, 15.26], [5.124, 3.214, 18.542], [3.136, 8.393, 17.355], [0.547, 8.373, 22.575], [6.095, 3.678, 16.956], [5.747, 10.122, 20.624], [5.704, 10.032, 18.414], [4.168, 5.038, 18.599], [3.001, 5.007, 16.781], [0.501, 3.121, 20.616], [5.796, 1.372, 22.58], [3.03, 3.122, 20.816], [8.607, 8.374, 22.633], [4.501, 3.121, 22.207], [1.181, 4.589, 14.006], [7.165, 1.373, 21.108], [3.354, 1.373, 22.63], [1.119, 4.113, 16.67], [10.313, 2.439, 14.622], [7.166, 4.873, 21.107], [3.501, 4.117, 12.552], [5.507, 6.563, 18.503], [0.642, 10.174, 18.452], [0.498, 10.121, 20.618], [9.251, 6.193, 17.547], [0.499, 6.623, 20.618], [8.608, 4.875, 22.632], [0.456, 6.717, 18.431], [7.163, 8.374, 21.11], [1.917, 4.87, 21.101], [8.028, 2.107, 16.344], [4.474, 3.0, 13.984], [3.499, 1.192, 16.54], [3.336, 3.049, 17.404], [4.498, 10.122, 22.208], [6.814, 6.35, 16.917], [9.665, 0.886, 17.964], [1.478, 4.966, 19.021], [7.928, 4.445, 17.297], [1.916, 1.372, 21.101], [9.752, 6.623, 22.204], [9.918, 8.581, 17.925], [5.796, 4.871, 22.577], [2.542, 2.277, 14.709], [4.499, 6.621, 22.207], [5.751, 3.121, 20.623], [8.152, 7.982, 17.101], [7.099, 1.346, 18.854], [6.822, 4.902, 19.05], [3.354, 8.372, 22.629], [6.986, 8.221, 18.844], [0.547, 1.373, 22.572], [4.551, 1.201, 18.408], [1.609, 1.414, 18.97], [1.741, 8.384, 18.977], [0.698, 3.19, 18.377], [3.026, 10.122, 20.817], [8.276, 10.123, 20.82], [5.795, 8.372, 22.582], [6.487, 6.011, 14.593], [6.312, 3.947, 13.624], [5.28, 2.978, 9.621], [8.229, 2.556, 14.073], [4.52, 9.793, 16.743], [10.443, 4.814, 15.357], [6.885, 4.607, 11.699], [7.786, 7.918, 15.128], [7.935, 9.204, 13.776], [4.445, 8.385, 18.875], [4.286, 6.848, 16.776], [0.673, 7.715, 12.141], [9.318, 3.543, 18.326], [2.645, 5.57, 13.58], [2.395, 7.866, 12.497]]}, "structure_after_r2SCAN": {"cell_angstrom": [10.5, 10.5, 28.0], "elements": "O O O Si O Si Si Si Si O O O Si O O Si O O Si O Si O O Si O Si O Si O Si O O O O O Si O O Si O Si O O O O O O Si O O O O O O O Si O Si Si Si Si O Si O O O O O Si O O O O Hf O Hf Hf O O O O O O O O O Hf Hf O O O Hf O Hf O O O O Hf O Hf O O O Hf O Hf Hf O O O O Hf Hf Hf O Hf Hf O Hf O O O Hf Hf Hf O O O Hf O Hf O O O O O O O O Hf O O O Th O Li Th O Li Li O Li O O Li O Li O", "tags": "101001111001011111000011000010001111110101010010000100011110101101010100221221221222211121211122222122112111212212211112111122121221112121111222111111111111111", "positions_angstrom": [[5.139, 1.626, 12.564], [8.64, 5.703, 7.647], [2.085, 9.749, 9.23], [5.654, 4.928, 6.837], [6.681, 10.021, 8.947], [5.343, 0.29, 8.687], [1.27, 3.124, 13.899], [4.167, 5.121, 11.246], [1.659, 4.855, 9.384], [6.353, 4.644, 8.284], [8.553, 8.902, 7.529], [1.244, 2.402, 12.415], [1.719, 0.686, 8.628], [8.399, 0.643, 12.589], [9.774, 6.368, 11.266], [9.283, 10.272, 11.579], [4.822, 0.84, 10.127], [0.375, -0.007, 11.727], [2.967, 1.622, 6.059], [2.766, 3.223, 5.748], [8.082, 9.222, 9.026], [2.188, 3.916, 8.117], [7.944, 7.848, 9.919], [1.493, 1.154, 11.494], [8.873, 7.211, 5.5], [7.969, 4.474, 8.494], [9.904, 9.843, 5.488], [2.728, 4.519, 6.702], [0.544, 4.206, 10.357], [0.227, 0.651, 6.029], [0.451, 7.987, 6.869], [4.494, 1.259, 5.566], [9.109, 3.924, 12.292], [8.996, 10.214, 9.961], [8.394, 4.53, 10.016], [3.328, 8.791, 8.865], [1.454, 1.612, 9.914], [7.374, 6.644, 12.343], [8.563, 2.838, 6.106], [4.87, 9.381, 12.211], [8.208, 5.837, 6.076], [4.014, 8.231, 10.17], [2.876, 1.287, 7.653], [5.162, 2.014, 15.286], [8.455, 3.114, 7.72], [5.592, 3.574, 5.972], [4.17, 5.089, 14.829], [9.53, 8.482, 6.315], [0.432, 0.506, 7.645], [6.58, 5.996, 6.029], [1.726, 0.815, 5.367], [5.44, 4.409, 10.659], [4.114, 5.325, 6.963], [0.811, 6.047, 8.656], [7.326, 1.817, 5.691], [8.449, 7.349, 11.408], [4.603, 6.56, 12.016], [4.494, 0.43, 11.752], [3.908, 8.05, 11.791], [1.43, 6.865, 7.404], [8.396, 1.414, 17.388], [1.761, 5.754, 6.253], [9.686, 4.73, 11.056], [2.888, 0.436, 11.812], [8.563, 4.352, 5.42], [2.954, 5.412, 10.156], [5.712, 1.647, 7.804], [4.38, 9.687, 8.002], [5.797, 2.002, 6.234], [9.1, 8.698, 12.112], [2.737, 7.598, 8.034], [9.898, 2.016, 5.725], [8.573, 3.478, 20.556], [10.047, 10.476, 21.94], [2.05, 7.154, 16.656], [10.048, 3.477, 21.94], [2.209, 8.726, 20.837], [7.745, 10.484, 16.856], [0.842, 5.225, 22.308], [3.322, 6.976, 20.552], [2.236, 10.428, 16.648], [6.043, 6.978, 20.359], [8.901, 1.728, 22.369], [3.65, 5.227, 22.367], [8.571, 6.98, 20.556], [8.441, 4.992, 15.034], [5.378, 3.627, 18.285], [3.433, 8.722, 17.073], [0.842, 8.727, 22.311], [6.244, 4.219, 16.65], [6.042, 10.477, 20.359], [5.981, 10.393, 18.16], [4.416, 5.436, 18.404], [3.224, 5.358, 16.582], [0.796, 3.476, 20.352], [6.09, 1.726, 22.316], [3.324, 3.477, 20.552], [8.902, 8.729, 22.369], [4.796, 3.476, 21.942], [1.183, 4.708, 13.728], [7.46, 1.728, 20.844], [3.649, 1.728, 22.366], [1.351, 4.509, 16.409], [10.405, 2.57, 14.607], [7.461, 5.228, 20.842], [3.495, 4.201, 12.373], [5.784, 6.912, 18.273], [0.917, 10.502, 18.197], [0.793, 10.476, 20.353], [9.564, 6.541, 17.18], [0.794, 6.977, 20.354], [8.903, 5.229, 22.368], [0.727, 7.068, 18.155], [7.458, 8.728, 20.846], [2.212, 5.225, 20.837], [8.205, 2.596, 16.321], [4.565, 3.206, 13.814], [3.688, 1.523, 16.418], [3.545, 3.425, 17.244], [4.793, 10.476, 21.943], [7.13, 6.69, 16.767], [9.957, 1.262, 17.734], [1.784, 5.331, 18.743], [8.219, 4.784, 17.081], [2.21, 1.727, 20.836], [10.047, 6.977, 21.94], [10.199, 8.922, 17.654], [6.091, 5.226, 22.313], [2.654, 2.509, 14.636], [4.794, 6.975, 21.943], [6.046, 3.476, 20.358], [8.412, 8.322, 16.826], [7.391, 1.671, 18.668], [7.08, 5.203, 18.804], [3.649, 8.727, 22.365], [7.269, 8.604, 18.576], [0.842, 1.728, 22.308], [4.855, 1.582, 18.189], [1.924, 1.741, 18.671], [2.031, 8.726, 18.709], [0.994, 3.549, 18.12], [3.321, 10.477, 20.553], [8.57, 10.478, 20.556], [6.09, 8.727, 22.318], [6.497, 6.199, 14.571], [6.396, 4.106, 13.508], [5.315, 2.839, 9.827], [8.31, 2.767, 14.012], [4.796, 10.149, 16.509], [10.566, 5.15, 15.123], [6.93, 4.779, 11.684], [7.84, 8.236, 14.931], [7.802, 9.501, 13.615], [4.722, 8.719, 18.604], [4.618, 7.168, 16.452], [0.737, 8.041, 12.118], [9.638, 3.974, 18.156], [2.669, 5.702, 13.377], [2.492, 7.922, 12.472]]}, "run_times": ["melt and quench of 2 cells with the learned potential PET-MAD, 64 runs (159 atoms): 2,558 to 6,768 s each on 4 vCPUs (AMD EPYC, Intel Xeon).", "r²SCAN relaxation, 128 runs (159 atoms): 116 to 1,027 s each on 16 vCPUs (AMD EPYC, Intel Xeon).", "HSE06 single point, 4 runs (159 atoms): 545 to 753 s each on 16 vCPUs (Intel Xeon)."]}